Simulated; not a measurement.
{"formula": "LaNb3O9", "space_group": "P2_1/m", "property": "dielectric response", "method": {"name": "r²SCAN perturbation theory, at 0 K", "program": "dft", "known_error": "In our tests against measurements, in r²SCAN, electronic permittivities over 5, in transition metals' compounds, were typically 16% too high (12 crystals)."}, "notes": ["The indices and the reflectance, at normal incidence, hold well below the gap and above the vibrations, and the polarisability is by Clausius and Mossotti's relation. A single permittivity is a mean over directions, and the single index and the reflectance follow from the mean electronic permittivity. The principal indices are listed lowest first, and the birefringence is their spread.", "Tensors have x along a and y in the plane of a and b, and a Born tensor is that of the atom at its site's listed position, with a row for each direction of the field. An element's sites are numbered in the structure's order.", "The listed frequencies are harmonic, at Γ and transverse, with each degenerate set given once, and a negative one is imaginary. Stability away from Γ wasn't calculated.", "The remaining notes are on the crystal's structure and ground state.", "In a wide-gap oxide of Ti, V, Nb, Ta, Mo or W, the gap in r²SCAN is typically 0 to 15% below the measured edge of absorption, by our tests."], "caution": "Some of these results are doubtful; see the notes after them.", "structure": {"cell": {"a": 5.479, "b": 7.592, "c": 8.216, "beta": 91.99}, "sites": [["La", "2e", 0.033, 0.25, 0.4358], ["Nb", "2a", 0, 0, 0], ["Nb", "4f", 0.4774, 0.0079, 0.7014], ["O", "2e", 0.08, 0.25, 0.9868], ["O", "2e", 0.3599, 0.25, 0.6636], ["O", "2e", 0.4487, 0.25, 0.3105], ["O", "4f", 0.157, 0.5511, 0.7879], ["O", "4f", 0.2692, 0.5357, 0.4658], ["O", "4f", 0.3156, 0.5468, 0.1219]], "relaxed_in": "r²SCAN", "starting_structure": "a calculated one from the Alexandria database"}, "values": {"static_permittivity": null, "electronic_permittivity": 5.53, "ionic_permittivity": null, "refractive_index": 2.35, "principal_refractive_indices": [2.273, 2.323, 2.456], "birefringence": 0.183, "reflectance_below_the_gap": 0.163, "electronic_polarisability_Å3_per_formula_unit": 24.5, "static_permittivity_tensor": null, "electronic_permittivity_tensor": [[5.4, 0, 0], [0, 6.03, 0], [0, 0, 5.17]], "born_charges_e": [{"site": "La", "mean": 4.46, "tensor": [[5.3, 0, 0.49], [0, 4.34, 0], [0.15, 0, 3.73]]}, {"site": "Nb1", "mean": 8.94, "tensor": [[8.13, -1.52, -1.26], [1.64, 10.35, -0.05], [1.58, 0.11, 8.34]]}, {"site": "Nb2", "mean": 7.18, "tensor": [[6.79, 0.29, 0.38], [-1.2, 7.99, -0.4], [-0.64, -0.15, 6.77]]}, {"site": "O1", "mean": -3.6, "tensor": [[-1.4, 0, 0.21], [0, -8.01, 0], [-0.2, 0, -1.38]]}, {"site": "O2", "mean": -3.16, "tensor": [[-1.81, 0, -0.49], [0, -5.99, 0], [-0.45, 0, -1.69]]}, {"site": "O3", "mean": -3.08, "tensor": [[-1.92, 0, 0.3], [0, -5.99, 0], [0.48, 0, -1.34]]}, {"site": "O4", "mean": -3.18, "tensor": [[-4.12, 0.28, 2.04], [0.45, -1.81, 0.35], [1.73, 0.38, -3.61]]}, {"site": "O5", "mean": -2.86, "tensor": [[-2.95, 0.25, 0.47], [0.2, -2.26, -0.35], [0.93, -0.28, -3.38]]}, {"site": "O6", "mean": -2.92, "tensor": [[-3.87, -0.1, -2.51], [0.03, -1.27, 0.11], [-2.79, 0.06, -3.61]]}], "infrared_active_frequencies_cm-1": [-222, 63, 75, 105, 107, 131, 131, 156, 165, 177, 184, 190, 217, 221, 237, 240, 269, 293, 309, 316, 322, 336, 351, 353, 357, 374, 400, 410, 434, 463, 463, 471, 522, 530, 549, 593, 629, 792, 845], "permittivity_that_each_adds": null, "other_optical_frequencies_cm-1": [52, 83, 127, 151, 154, 177, 189, 206, 213, 214, 263, 267, 275, 275, 296, 334, 341, 351, 358, 379, 383, 397, 398, 423, 436, 452, 466, 489, 535, 558, 599, 631, 634, 836, 910, 927], "highest_polar_longitudinal_frequency_cm-1": 927}, "ground_state": {"method": "r²SCAN", "program": "dft", "energy_above_hull_meV_per_atom": 0, "magnetic_order": "none"}, "notes_on_the_results": {"notes": ["The static permittivity is too unsure to count as a result. A vibration at Γ is imaginary, at 222i cm⁻¹, so in r²SCAN the crystal would distort, unless zero-point motion or heat holds it. The ions' response holds only at a minimum. Moving the atoms along the vibration at 222i cm⁻¹ would lower the space group to P2_1. From the electrons and the real vibrations alone, the static permittivity would be 186 along b, and from 42.3 to 76.6 in the plane of a and c, with a mean of 102. That leaves out a polar vibration that came out imaginary or at zero, so a real crystal's value may be far higher for a field along that vibration's dipole.", "The lowest optical vibration's kinetic energy is 59% Nb and 40% O, and the highest one's 98% O.", "By site, the lowest vibration's kinetic energy is 59% Nb1 and 22% O1.", "The structure's symmetry forbids piezoelectricity."]}, "run_times": {"this_property": ["r²SCAN DFPT Γ-point phonons, permittivity and Born charges with their ground state (26 atoms, 24 k-points, further k-points of its own for the field's response): 93 s on 16 vCPUs (AMD EPYC)."]}}